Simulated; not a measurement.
{"formula": "Y6AlS5", "space_group": "C2/m", "property": "optical response and colour of a metal", "method": {"name": "r²SCAN", "program": "dft", "known_error": "In our tests on 21 metals, its reflectance near 633 nm missed the measured one by 4 percentage points in the median, but by 19 to 28 in copper, TiN and AuAl₂, and in an earlier test by 38 in VN."}, "notes": ["The spectrum is that of independent particles, without local fields or spin–orbit coupling. The free electrons' damping isn't calculated, but taken as 0.1 eV. The transitions between bands are smeared by 0.1 eV, and their lifetimes, which would smooth peaks and dips, are left out.", "A reflectance is a flat surface's at normal incidence, and the colour is that of its mirror reflection in daylight. They and ε are means over polarisations. The film is free-standing and has that mean ε, and the sunlight is AM1.5G. The sphere is far smaller than the wavelength, and a value for a range is a mean over photon energy.", "The lowest plasmon is taken as the first energy at which ε₁ rises through zero with an ε₂ under 2, or under 5 if that zero is sharp. The strongest peak of energy loss can lie far higher. Over 8 eV ε₁ often grazes zero, so the plasmon can be many eV wide, and another zero could have counted. Its energy hasn't been tested against measurement."], "structure": {"cell": {"a": 6.904, "b": 11.919, "c": 6.877, "beta": 109.45}, "sites": [["Y", "4i", 0.2518, 0, 0.75], ["Y", "8j", 0.2489, 0.3325, 0.7492], ["Al", "2a", 0, 0, 0], ["S", "2d", 0, 0.5, 0.5], ["S", "4g", 0, 0.3335, 0], ["S", "4h", 0, 0.167, 0.5]], "relaxed_in": "r²SCAN", "starting_structure": "a calculated one from the Alexandria database"}, "values": {"unscreened_plasma_energy_of_free_electrons_eV": 4.18, "least_unscreened_plasma_energy_over_polarisations_eV": 4.03, "polarisation_of_plasmon_and_onset": "none, as they are those of the mean ε", "lowest_plasmon_eV": 15.11, "interband_onset_eV": null, "reflectance_percent": {"450 nm": 35, "550 nm": 38, "633 nm": 42, "650 nm": 43}, "permittivity_at_633_nm": {"ε1": -0.86, "ε2": 8.7}, "interband_ε2": {"0.5 eV": 29, "0.75 eV": 12, "1 eV": 8.6, "1.25 eV": 11, "1.5 eV": 11, "2 eV": 8.3, "3 eV": 5.6, "5 eV": 4.7}, "plasmonic_quality_−ε1/ε2_at_633_nm": 0.1, "colour_CIELAB": {"L*": 68, "a*": 1, "b*": 5, "C*": 5}, "sunlight_absorbed_by_an_opaque_piece_percent": 50, "daylight_through_a_10_nm_film_percent": 48, "width_of_hyperbolic_range_eV": 0.0, "absorption_of_a_small_sphere_in_water_um2_per_um3": {"400 to 700 nm": 29, "700 to 1350 nm": 12}, "mean_interband_ε2_from_800_to_2500_nm": 12}, "ground_state": {"method": "r²SCAN", "program": "dft", "energy_above_hull_meV_per_atom": 34, "magnetic_order": "none"}, "notes_on_the_results": {"notes": ["The free electrons' plasma energy is 4.18 eV (4.4 at 31° from c, 4.1 at 11° from a and 4.0 along b). The mean ε₁ first rises through zero at 2.22 eV, but with an ε₂ of 7.9 that is too damped to count as a plasmon. The lowest zero that is sharp, or has little loss, is the plasmon at 15.11 eV.", "Up to 8 eV, the mean ε₂ of the transitions between bands has a local peak of 11 at 1.4 eV. It is already over 1 at 0.3 eV, the lowest energy that is looked at, so no onset is given. A clear window, in which it stays under 1 just above the plasmon, is looked for only where the plasmon lies under 5 eV.", "At 633 nm, depending on the polarisation, the reflectance runs from 40 to 44%, a contrast of 4 points.", "Between 0.5 and 5 eV, a small sphere of it in water absorbs with its most prominent peak at 3.36 eV, where its cross-section for each volume is 46 μm² per μm³ and ε is 0.02 + 4.7i for the polarisation that absorbs most. The sphere's plasmon needs ε₁ near −3.5 and a small ε₂.", "From 2.08 eV to 3.22 eV, ε₁ is negative for one polarisation and positive for another. But to count as hyperbolic it has to be larger in size than ε₂ in both, and no such range is 0.05 eV wide. Within that stretch it comes nearest at 3.04 eV, where ε is −0.86 + 5.3i at 28° from c and 0.76 + 5.8i along b."]}, "run_times": {"this_property": ["r²SCAN single point with independent-particle optics (12 atoms, 294 k-points, 157 bands, k·p interpolation between the k-points): 64 s on 16 vCPUs (AMD EPYC)."]}}